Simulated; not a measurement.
{"formula": "K3PaPu2S6", "space_group": "C2/m", "property": "orbital make-up of the electronic states", "method": {"name": "r²SCAN+rVV10, with Löwdin's projections of the states", "program": "our DFT code", "known_error": "In our tests on 61 crystals, our DFT code and VASP agreed within 0.05 eV on a centre and 1 point on a share nine times in ten, but another choice of orbitals often changes a share by 10 to 60% of itself, and typically moves a centre by 0.1 eV, or by 0.3 for an early metal's d and 0.7 for a metal's p."}, "notes": ["Our DFT code projects the states on free atoms' orbitals, made orthogonal by Löwdin's method, and our own script averages over energy, so counts and shares are approximate.", "A shell's centre is the mean energy of the middle 80% of its filled states, over all its element's atoms, and its marks are the means around their 10% and 90% points. Its count includes its share of the bonds, so a formally empty shell has one too.", "Energies are from the Fermi level, and states are counted down to −12 eV, or −17 for K 3p, Pa 6d, Pu 6d and S 3p. A shell may have gaps between its marks, so its centre is a mean and needn't be a level. Weight in a distant band can pull a mark far out, and the centre too.", "In reality the 5f states of Pa and Pu are much changed by spin–orbit coupling and by correlation, which are left out, so their figures are only a rough guide.", "Densities of states are of both spins, and are converged to about 5%, except beside narrow peaks and in dips. Those at the Fermi level are averaged over about 0.1 eV, so beside a steep edge they take in its tail.", "The empty d shell of K isn't projected on, though those of Ca, Sr and Ba are. So the other atoms' figures take in part of that weight, and can read up to about a fifth higher than they would beside one of those three.", "The rest of the states lies in shells that aren't named, such as most elements' outer s, or in no orbital, as between the atoms. Most metals' empty p shells aren't projected on, so their neighbours' counts and shares take in part of that weight.", "The d shells of Pa and Pu are wide enough to take in part of the neighbours' states, so their weight in the filled states and at the Fermi level can be too high.", "The remaining notes are on the crystal's structure and ground state.", "Few compounds of Pa have been made, so a missing competing phase is likelier than usual.", "A partly filled 5f shell has several states in r²SCAN, and a calculation can end in one that is up to 0.1 eV per atom above the lowest, with another gap and another ranking of the magnetic orders.", "The ground state's moments on protactinium and plutonium are the spins alone, without the orbital moments that spin–orbit coupling brings. The real moments on protactinium and plutonium, and their order, may be quite different, or they may vanish.", "r²SCAN puts the filled 5f levels of protactinium and plutonium too high and the empty ones too low, which can close a gap, and then makes its magnetic order unreliable.", "r²SCAN+rVV10 can give a metal moments that are too large, or that the real one lacks, and can choose the wrong order."], "caution": "The crystal's structure or ground state is in some doubt; see the notes after the results.", "structure": {"cell": {"a": 7.134, "b": 12.427, "c": 7.638, "beta": 108.31}, "sites": [["K", "2a", 0, 0, 0], ["K", "4g", 0, 0.3312, 0], ["Pa", "2d", 0, 0.5, 0.5], ["Pu", "4h", 0, 0.1665, 0.5], ["S", "4i", 0.2436, 0, 0.707], ["S", "8j", 0.2308, 0.338, 0.7078]], "relaxed_in": "r²SCAN+rVV10", "starting_structure": "a calculated one from the Alexandria database"}, "values": {"filled_shells": {"K 3p": {"electrons_per_atom": 6.0, "centre_eV": -15.21, "lower_mark_eV": -15.4, "upper_mark_eV": -14.9}, "Pa 6d": {"electrons_per_atom": 2.4, "centre_eV": null, "lower_mark_eV": null, "upper_mark_eV": -2.9}, "Pa 5f": {"electrons_per_atom": 1.8, "centre_eV": -1.54, "lower_mark_eV": -3.8, "upper_mark_eV": -0.3}, "Pu 6d": {"electrons_per_atom": 1.9, "centre_eV": null, "lower_mark_eV": null, "upper_mark_eV": -3.0}, "Pu 5f": {"electrons_per_atom": 5.5, "centre_eV": -0.92, "lower_mark_eV": -2.2, "upper_mark_eV": -0.3}, "S 3p": {"electrons_per_atom": 4.7, "centre_eV": -3.94, "lower_mark_eV": -5.0, "upper_mark_eV": -3.2}}, "states_at_the_fermi_level_per_eV_per_atom": 0.61, "mean_states_per_eV_per_atom_in_ranges_from_the_fermi_level": {"−1.5 to 0 eV": 0.66, "−0.3 to 0 eV": 0.28, "0 to 0.3 eV": 0.37, "0 to 1.5 eV": 1.02}, "shares_at_the_fermi_level_percent": {"Pu 5f": 77, "Pa 5f": 10, "Pu 6d": 5, "Pa 6d": 4, "S 3p": 2, "the rest": 2}, "states_at_the_fermi_level_per_eV_per_atom_of_its_element": {"Pa 6d": 0.3, "Pa 5f": 0.73, "Pu 6d": 0.18, "Pu 5f": 2.83, "S 3p": 0.024}}, "ground_state": {"method": "r²SCAN+rVV10", "program": "our DFT code", "energy_above_hull_meV_per_atom": 6, "magnetic_order": "ferromagnetic", "kind_of_order_is_decided_in_this_method": false}, "notes_on_the_results": {"notes": ["Part of Pa 6d lies far down, among the s bands, which pull its lower mark down to −13.6 eV, and can pull its centre too, which comes out at −5.67 eV, so neither is given as a value.", "Part of Pu 6d lies far down, among the s bands, which pull its lower mark down to −13.6 eV, and can pull its centre too, which comes out at −5.85 eV, so neither is given as a value.", "Within 1.5 eV of the Fermi level the density of states, per eV and atom and averaged over about 0.1 eV, is highest (2.03) at +1.30 eV. Within 1.5 eV of the Fermi level it is lowest (0.20) at −0.20 eV.", "The remaining notes are on the crystal's structure and ground state.", "The magnetic order is undecided, since the lowest states are too close to rank with confidence."]}, "run_times": {"this_property": ["Our DFT code, r²SCAN+rVV10 single point with density of states (12 atoms, 180 k-points, 1,089-point k-mesh for the density of states, spin-polarised): 4.2 min on 16 vCPUs (Intel Xeon)."]}}